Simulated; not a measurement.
{"formula": "VPd14Zn", "space_group": "P4/mmm", "property": "electric field gradients and quadrupole couplings", "method": {"name": "r²SCAN", "program": "our DFT code", "known_error": "In our tests on 74 crystals, none a known magnet or with a U, 83 quadrupole couplings lay typically 10% from the measured ones, but small ones can be far off, and in four salts with nearly degenerate d orbitals Fe's Mössbauer splittings were mostly 1.6 to 3 times too large."}, "notes": ["The gradients are for atoms at rest. Vzz is the tensor's principal value of largest size. A coupling is the size of eQVzz/h, for the isotope's tabulated quadrupole moment Q (Stone, IAEA, INDC(NDS)-0833, 2021). A site's number counts its element's sites in the structure's order.", "The gradients are those of the magnetic state, whose order, uneven filling of the orbitals or slight distortion can give a site a gradient or an asymmetry that the structure's symmetry forbids. Where it makes a site's atoms differ, the largest is given. An NQR line leaves out the hyperfine field of that order, which would split it.", "The remaining notes are on the crystal's structure and ground state.", "r²SCAN can give a metal moments that are too large, or that the real one lacks, and can choose the wrong order."], "caution": "Some of these results are doubtful; see the notes after them.", "structure": {"cell": {"a": 5.511, "c": 7.75}, "sites": [["V", "1a", 0, 0, 0], ["Pd", "1b", 0, 0, 0.5], ["Pd", "1d", 0.5, 0.5, 0.5], ["Pd", "2e", 0, 0.5, 0.5], ["Pd", "2f", 0, 0.5, 0], ["Pd", "8r", 0.2484, 0.2484, 0.2426], ["Zn", "1c", 0.5, 0.5, 0]], "relaxed_in": "r²SCAN", "starting_structure": "a calculated one from the Alexandria database"}, "values": {"sites": {"V": {"Vzz_1e21_V_per_m2": -1.43, "asymmetry": 0.0, "Vzz_axis": "along c", "isotope": "51V", "quadrupole_coupling_size_MHz": 1.79, "highest_NQR_line_MHz": 0.384}, "Pd1": {"Vzz_1e21_V_per_m2": -1.36, "asymmetry": 0.0, "isotope": "105Pd", "quadrupole_coupling_size_MHz": 21.6, "highest_NQR_line_MHz": 6.49}, "Pd2": {"Vzz_1e21_V_per_m2": -3.32, "asymmetry": 0.0, "isotope": "105Pd", "quadrupole_coupling_size_MHz": 52.9, "highest_NQR_line_MHz": 15.9}, "Pd3": {"Vzz_1e21_V_per_m2": -0.86, "asymmetry": 0.69, "isotope": "105Pd", "quadrupole_coupling_size_MHz": 13.7, "highest_NQR_line_MHz": 3.83}, "Pd4": {"Vzz_1e21_V_per_m2": 4.82, "asymmetry": 0.47, "isotope": "105Pd", "quadrupole_coupling_size_MHz": 77.0, "highest_NQR_line_MHz": 22.2}, "Pd5": {"Vzz_1e21_V_per_m2": 3.12, "asymmetry": 0.13, "isotope": "105Pd", "quadrupole_coupling_size_MHz": 49.8, "highest_NQR_line_MHz": 14.9}, "Zn": {"Vzz_1e21_V_per_m2": -0.18, "asymmetry": 0.0, "isotope": "67Zn", "quadrupole_coupling_size_MHz": 0.519, "highest_NQR_line_MHz": 0.156}}}, "ground_state": {"method": "r²SCAN", "program": "our DFT code", "energy_above_hull_meV_per_atom": 18, "magnetic_order": "ferromagnetic"}, "notes_on_the_results": {"notes": ["At V, a coarser mesh of k-points changes the gradient by 5%.", "By Löwdin's projections, V's d orbitals hold 3.63 electrons, and dxy + dx²−y² − (dxz + dyz)/2 − dz² is −0.06, with z along the axis of Vzz. These counts move charge from anions to cations, so they compare only between sites with like neighbours, and to about 0.03 electron. A positive imbalance makes Vzz more positive, but uneven p orbitals, which aren't counted, often outweigh it.", "The gradient at Pd1, Pd2, Pd3, Pd4 and Pd5 is what is left of large parts that cancel. In our repeats of gradients over 0.3 × 10²¹ V/m² that passed our other checks, our DFT code's and VASP's sizes differed by over a quarter at 3 of 36 sites of Pd and 12 of 55 of Pt.", "At Pd1, Pd2, Pd3, Pd4, Pd5 and Zn, a coarser mesh of k-points may change the gradient by up to a quarter, or by 0.04 × 10²¹ V/m² where it is small."]}, "run_times": {"this_property": ["Our DFT code, r²SCAN single point with electric field gradients, 2 runs (16 atoms, spin-polarised): 42 s (392 k-points) and 1.9 min (768 k-points) on 16 vCPUs.", "Our DFT code, r²SCAN single point (16 atoms, 1,152 k-points, spin-polarised): 2.5 min on 16 vCPUs (AMD EPYC).", "Together these used 83 vCPU-minutes."]}}